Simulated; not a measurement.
{"formula": "Hf2ZrNi2Pd2P4", "space_group": "Pm", "property": "relaxed structure and formation energy", "method": {"name": "r²SCAN", "program": "dft", "known_error": "On compounds other than oxides and halides in our tests, it missed measured formation enthalpies by 0.06 eV per atom and volumes by 1.6% on average. Its competing phases and elements may have used any of our builds. Put on one zero, their energies agreed within 0.13 meV per atom in nine of ten, but about one magnetic run in fifty ended in another state."}, "notes": ["A learned potential took the relaxation's first steps, and DFT finished it. No distortion of lower symmetry was looked for, except any that an order of spins or orbitals brings, so the crystal may be unstable against one.", "The values with spin–orbit coupling rest on a further run, with no atom moved. All the others leave it out.", "The hull is built from a list of measured and predicted phases of these elements, in the same method. Most of those were relaxed by a learned potential and then loosely by DFT, which in a few left the potential's cell as it was.", "In our tests the cohesive energies of 22 transition metals missed by 0.4 eV per atom on average, and a compound carries its elements' errors in proportion.", "The states at the Fermi level are averaged over about 0.1 eV.", "A label such as Hf1 counts that element's sites, in the structure's order.", "Our list of phases has no other structure of this formula, so none was compared."], "structure": {"cell": {"a": 6.408, "b": 3.742, "c": 7.154, "beta": 91.22}, "sites": [["Hf", "1a", 0, 0, 0], ["Hf", "1b", 0.4489, 0.5, 0.5287], ["Zr", "1a", 0.5057, 0, 0.1506], ["Ni", "1a", 0.6108, 0, 0.78], ["Ni", "1b", 0.348, 0.5, 0.8936], ["Pd", "1a", 0.1202, 0, 0.4101], ["Pd", "1b", 0.8247, 0.5, 0.2789], ["P", "1a", 0.2423, 0, 0.7293], ["P", "1a", 0.7282, 0, 0.4816], ["P", "1b", 0.2179, 0.5, 0.1964], ["P", "1b", 0.7139, 0.5, 0.937]], "relaxed_in": "r²SCAN", "before_relaxation": {"source": "a calculated one from the Open Quantum Materials Database", "space_group": "Pm", "cell": {"a": 6.414, "b": 3.758, "c": 7.207, "beta": 91.03}, "sites": [["Hf", "1a", 0, 0, 0], ["Hf", "1b", 0.447, 0.5, 0.5254], ["Zr", "1a", 0.5046, 0, 0.1492], ["Ni", "1a", 0.6111, 0, 0.7767], ["Ni", "1b", 0.345, 0.5, 0.8911], ["Pd", "1a", 0.1197, 0, 0.4089], ["Pd", "1b", 0.8248, 0.5, 0.278], ["P", "1a", 0.2404, 0, 0.727], ["P", "1a", 0.7278, 0, 0.4787], ["P", "1b", 0.2167, 0.5, 0.1949], ["P", "1b", 0.7139, 0.5, 0.9366]]}}, "values": {"formation_energy_eV_per_atom": -1.039, "energy_above_hull_meV_per_atom": 46, "cohesive_energy_eV_per_atom": 5.54, "band_gap_eV": 0.0, "states_at_fermi_level_per_eV_per_atom": 0.17, "unenhanced_sommerfeld_coefficient_mJ_per_K2_per_mol_of_atoms": 0.4, "density_g_per_cm3": 8.74, "volume_Å3_per_atom": 15.59, "magnetic_order": "none", "formation_energy_with_spin_orbit_eV_per_atom": -1.036, "band_gap_with_spin_orbit_eV": 0.0, "states_at_fermi_level_with_spin_orbit_per_eV_per_atom": 0.17, "dimensions_of_bonding": 3, "is_polar": true, "nearest_neighbours_Å": {"Ni–P": 2.27, "Pd–P": 2.4, "Hf–P": 2.51, "Zr–P": 2.65}, "neighbours": {"Hf1": "5 P (1 at 2.51, 2 at 2.65 and 2 at 2.71 Å), 3 Ni (1 at 2.92 and 2 at 3.02 Å), 3 Pd (2 at 2.97 and 1 at 3.02 Å) and 2 Zr at 3.37 and 3.39 Å", "Hf2": "5 P (2 at 2.62, 2 at 2.72 and 1 at 2.77 Å), 3 Ni (1 at 2.70 and 2 at 2.78 Å), 3 Pd (2 at 2.93 and 1 at 3.03 Å) and 2 Zr at 3.32 Å [1 more P at 3.35 Å]", "Zr": "5 P (2 at 2.65, 1 at 2.74 and 2 at 2.78 Å), 3 Ni (1 at 2.75 and 2 at 2.80 Å), 3 Pd (2 at 2.91 and 1 at 3.12 Å) and 4 Hf (2 at 3.32, 1 at 3.37 and 1 at 3.39 Å) [1 more P at 3.42 Å]", "Ni1": "4 P (2 at 2.27, 1 at 2.28 and 1 at 2.38 Å), 2 Ni at 2.66 Å, 1 Zr at 2.75 Å and 3 Hf (2 at 2.78 and 1 at 2.92 Å) [NiP₄ tetrahedron, angles 102 to 111°]", "Ni2": "4 P (2 at 2.30, 1 at 2.34 and 1 at 2.36 Å), 2 Ni at 2.66 Å, 3 Hf (1 at 2.70 and 2 at 3.02 Å) and 2 Zr at 2.80 Å [NiP₄ tetrahedron, angles 105 to 111°]", "Pd1": "4 P (1 at 2.40, 2 at 2.50 and 1 at 2.57 Å), 2 Pd at 2.81 Å, 3 Hf (2 at 2.93 and 1 at 3.02 Å) and 1 Zr at 3.12 Å [PdP₄ tetrahedron, angles 96 to 120°]", "Pd2": "4 P (2 at 2.45, 1 at 2.53 and 1 at 2.60 Å), 2 Pd at 2.81 Å, 2 Zr at 2.91 Å and 3 Hf (2 at 2.97 and 1 at 3.03 Å) [PdP₄ tetrahedron, angles 92 to 120°]", "P1": "3 Ni (2 at 2.30 and 1 at 2.38 Å), 1 Pd at 2.40 Å and 3 Hf (1 at 2.51 and 2 at 2.72 Å)", "P2": "1 Ni at 2.28 Å, 3 Pd (2 at 2.45 and 1 at 2.57 Å), 2 Hf at 2.62 Å and 1 Zr at 2.74 Å", "P3": "1 Ni at 2.34 Å, 3 Pd (2 at 2.50 and 1 at 2.60 Å), 2 Zr at 2.65 Å and 3 Hf (2 at 2.71 and 1 at 2.77 Å)", "P4": "3 Ni (2 at 2.27 and 1 at 2.36 Å), 1 Pd at 2.53 Å, 2 Hf at 2.65 Å and 2 Zr at 2.78 Å"}, "shortest_distances_of_other_pairs_Å": {"Hf–Hf": 3.74, "Zr–Zr": 3.74}, "lowest_mixture_of_other_formulas": [{"formula": "Hf2Ni3P3", "space_group": "Pnma", "share_of_atoms": 0.364, "formation_energy_eV_per_atom": -1.064, "structure_is_from": "the Materials Project"}, {"formula": "Zr2NiP2", "space_group": "P6_3/mmc", "share_of_atoms": 0.227, "formation_energy_eV_per_atom": -1.42, "structure_is_from": "the Materials Project"}, {"formula": "Pd3P", "space_group": "Pnma", "share_of_atoms": 0.182, "formation_energy_eV_per_atom": -0.509, "structure_is_from": "the Materials Project"}, {"formula": "HfP", "space_group": "P6_3/mmc", "share_of_atoms": 0.164, "formation_energy_eV_per_atom": -1.437, "structure_is_from": "the Materials Project"}, {"formula": "HfPd5P", "space_group": "P4/mmm", "share_of_atoms": 0.064, "formation_energy_eV_per_atom": -0.747, "structure_is_from": "Alexandria"}], "energy_above_that_mixture_meV_per_atom": 46}, "notes_on_the_results": {"notes": ["Through its 5 P, Hf1 shares edges with 2 Hf, 2 Zr, 3 Ni and 3 Pd, and corners with 4 Hf (Hf–P–Hf 135 to 136°), 4 Zr, 5 Ni and 3 Pd. Through its 5 P, Hf2 shares edges with 2 Hf, 2 Zr, 3 Ni and 3 Pd, and corners with 4 Hf (Hf–P–Hf 135 to 136°), 3 Ni and 5 Pd. Through its 5 P, Zr shares edges with 4 Hf, 2 Zr, 3 Ni and 3 Pd, and corners with 4 Hf, 3 Ni and 5 Pd. Through its 4 P, Ni1 shares edges with 3 Hf, 1 Zr and 2 Ni, and corners with 3 Hf, 3 Zr, 2 Ni (Ni–P–Ni 111°) and 6 Pd. Through its 4 P, Ni2 shares edges with 3 Hf, 2 Zr and 2 Ni, and corners with 5 Hf, 2 Ni (Ni–P–Ni 109°) and 6 Pd. Through its 4 P, Pd1 shares edges with 3 Hf, 1 Zr and 2 Pd, and corners with 5 Hf, 3 Zr, 6 Ni and 2 Pd (Pd–P–Pd 97°). Through its 4 P, Pd2 shares edges with 3 Hf, 2 Zr and 2 Pd, and corners with 3 Hf, 2 Zr, 6 Ni and 2 Pd (Pd–P–Pd 99°).", "The formation energy is relative to hcp Hf, ω-Zr (lower in r²SCAN than its usual form), ferromagnetic fcc Ni, fcc Pd (ferromagnetic in r²SCAN, unlike the real metal; the moments lower that metal by about 10 meV per Pd atom) and black P (measured enthalpies usually start from red P or else from white P, which lies higher).", "No lower state came from starting with parallel spins.", "It has no gap, as the valence and conduction bands overlap, by at least 0.31 eV.", "With spin–orbit coupling it has no gap, as the valence and conduction bands overlap by at least 0.29 eV. Without it there is none, as they overlap by at least 0.31 eV. The two overlaps come from different k-points, so a change in them needn't all be the coupling's."]}, "run_times": {"relaxation_and_ground_state": ["The learned potential PET-OMat, first guess at the structure, which DFT may not use (11 atoms): 7 s on 4 vCPUs (Intel Xeon).", "r²SCAN single point, 2 runs (11 atoms): 21 s (48 k-points, spin-polarised) and 21 s (192 k-points, light settings) on 4 vCPUs (AMD EPYC).", "r²SCAN single point, 3 runs (11 atoms): from 13 s (192 k-points, spin-polarised, light settings) to 21 s (512 k-points) on 16 vCPUs (AMD EPYC), summing to 52 s.", "r²SCAN relaxation (11 atoms, 216 k-points, 5 steps): 20 s on 16 vCPUs (AMD EPYC).", "r²SCAN single point with band energies, 3 runs (11 atoms, 252 k-points): from 17 s (bands at 48 k-points) to 53 s (bands at 1,166 k-points) on 16 vCPUs (AMD EPYC), summing to 97 s.", "r²SCAN single point with band energies (11 atoms, 252 k-points, bands at 20 k-points): 37 s on 4 vCPUs (AMD EPYC).", "r²SCAN single point with density of states (11 atoms, 96 k-points, 768-point k-mesh for the density of states): 18 s on 16 vCPUs (AMD EPYC).", "r²SCAN+SOC single point with density of states (11 atoms, 96 k-points, 768-point k-mesh for the density of states): 66 s on 16 vCPUs (AMD EPYC).", "r²SCAN+SOC single point with band energies (11 atoms, 96 k-points, bands at 15 k-points): 52 s on 16 vCPUs (AMD EPYC).", "Together these used 87 vCPU-minutes."]}}